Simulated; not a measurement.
{"formula": "Ba4GeI3", "space_group": "P2/c", "property": "orbital make-up of the electronic states", "method": {"name": "r²SCAN+rVV10, with Löwdin's projections of the states", "program": "our DFT code", "known_error": "In our tests on 61 crystals, our DFT code and VASP agreed within 0.05 eV on a centre and 1 point on a share nine times in ten, but another choice of orbitals often changes a share by 10 to 60% of itself, and typically moves a centre by 0.1 eV, or by 0.3 for an early metal's d and 0.7 for a metal's p."}, "notes": ["Our DFT code projects the states on free atoms' orbitals, made orthogonal by Löwdin's method, and our own script averages over energy, so counts and shares are approximate.", "A shell's centre is the mean energy of the middle 80% of its filled states, over all its element's atoms, and its marks are the means around their 10% and 90% points. Its count includes its share of the bonds, so a formally empty shell has one too.", "Energies are from the Fermi level, and states are counted down to −17 eV. A shell may have gaps between its marks, so its centre is a mean and needn't be a level. Weight in a distant band can pull a mark far out, and the centre too.", "Densities of states are of both spins, and are converged to about 5%, except beside narrow peaks and in dips. Those at the Fermi level are averaged over about 0.1 eV, so beside a steep edge they take in its tail.", "The rest of the states lies in shells that aren't named, such as most elements' outer s, or in no orbital, as between the atoms. Most metals' empty p shells aren't projected on, so their neighbours' counts and shares take in part of that weight.", "The empty d shell of Ba is projected on for the shares, and not for the counts.", "The d shell of Ba is wide enough to take in part of the neighbours' states, so its weight at the Fermi level can be too high.", "These states are calculated without spin–orbit coupling, which would split Ba 5p and I 5p."], "values": {"filled_shells": {"Ba 5p": {"electrons_per_atom": 6.0, "centre_eV": -14.77, "lower_mark_eV": -15.4, "upper_mark_eV": -14.4}, "Ge 4s": {"electrons_per_atom": 1.7, "centre_eV": -7.32, "lower_mark_eV": -7.9, "upper_mark_eV": -7.1}, "Ge 4p": {"electrons_per_atom": 4.4, "centre_eV": -1.12, "lower_mark_eV": -2.2, "upper_mark_eV": -0.9}, "I 5p": {"electrons_per_atom": 5.7, "centre_eV": -5.47, "lower_mark_eV": -6.0, "upper_mark_eV": -5.1}}, "states_at_the_fermi_level_per_eV_per_atom": 0.35, "mean_states_per_eV_per_atom_in_ranges_from_the_fermi_level": {"−1.5 to 0 eV": 0.58, "−0.3 to 0 eV": 0.29, "0 to 0.3 eV": 0.49, "0 to 1.5 eV": 0.74}, "shares_at_the_fermi_level_percent": {"Ba 5d": 85, "Ge 4p": 4, "I 5p": 3, "the rest": 7}, "states_at_the_fermi_level_per_eV_per_atom_of_its_element": {"Ba 5d": 0.6, "Ge 4s": 0.001, "Ge 4p": 0.12, "I 5p": 0.027}}, "structure": {"cell": {"a": 8.608, "b": 9.878, "c": 8.503, "beta": 109.35}, "sites": [["Ba", "4g", 0.2197, 0.1068, 0.0024], ["Ba", "4g", 0.2306, 0.3566, 0.4779], ["Ge", "2e", 0, 0.1322, 0.25], ["I", "2e", 0, 0.6255, 0.25], ["I", "2f", 0.5, 0.3796, 0.25], ["I", "2f", 0.5, 0.8683, 0.25]], "relaxed_in": "r²SCAN+rVV10", "starting_structure": "a calculated one from the Alexandria database"}, "ground_state": {"method": "r²SCAN+rVV10", "program": "our DFT code", "energy_above_hull_meV_per_atom": 3, "magnetic_order": "none"}, "notes_on_the_results": {"notes": ["Within 1.5 eV of the Fermi level the density of states, per eV and atom and averaged over about 0.1 eV, is highest (1.28) at −1.15 eV. It stays above half of that from −1.43 to −0.83 eV. Within 1.5 eV of the Fermi level it is lowest (0.025) at −0.65 eV."]}, "run_times": {"this_property": ["Our DFT code, r²SCAN+rVV10 single point with density of states, 2 runs (16 atoms, 100 k-points, 448-point k-mesh for the density of states): 2.2 to 3.1 min each on 16 vCPUs (Intel Xeon).", "Of these, the runs added for the analysis of the shells (methods run: r²SCAN+rVV10) used 35 vCPU-minutes.", "Of these, the runs added for the analysis of the Fermi level (methods run: r²SCAN+rVV10) used 49 vCPU-minutes.", "A calculation may also rest on runs that weren't added for it."]}}